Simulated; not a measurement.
{"material": "amorphous Hf₈₂Al₁₈ oxide", "family": "amorphous high-κ oxides", "design": {"base": "Hf", "second": "Al", "second_percent": 18, "third": null, "third_percent": 0, "fourth": null, "fourth_percent": 0, "nitrogen": 0}, "nominal_atomic_percent": {"Al": 6.19, "Hf": 28.18, "O": 65.64}, "method": "The learned potential PET-MAD-S 1.6 cooled 6 melts of about 99 atoms (starting temperature 4100 to 4500 K) at 91 to 99 K/ps, with its pressure corrected to DFT's, to 45% of their starting temperature, and then to 300 K in a few ps. r²SCAN+rVV10 then relaxed each glass's atoms and volume at 0 K. Springs kept the hot anions from pairing. So fast a quench leaves more disorder than a real glass has, and the composition may really crystallise or unmix. VASP then calculated the cells in r²SCAN+rVV10 at one k-point, without spin. A cell counts as relaxed if no force is over 0.15 eV/Å. A learned potential proposes how the ions follow a strain or a field, and directions in which it slides are pinned. That can leave one cell's modulus a fifth too high. The moduli are Voigt's averages, an upper bound. Neighbours are counted within 1.32 times the cation's usual distance to its three nearest anions, and their means are over the cations. The mean bond length averages each kind of bond's median. The formation energy is from the elements' crystals and molecules, whose runs had their own cutoff and k-meshes, with no correction. The electrons' responses are plain r²SCAN's. The spectrum is of independent electrons on a finer mesh, with the empty bands raised by HSE06's shift. Tauc's line is fitted where α is 30,000 to 200,000 per cm, and no gap is given where it ends well below the cells' lowest transitions. The index is at 633 nm, from ε∞ in a finite field, with that spectrum's dispersion.", "check_against_measurements": {"summary": "Against measurements on dense films and bulk glasses of oxides and oxynitrides, this method's mean error, and its root-mean-square error in a change, were: density 1% low and 5% (45 cases); Young's modulus 18% low and 21% (29 cases); index 1% high and 3% (34 cases); dielectric constant κ 3% low and 37% (76 cases); Tauc gap 13% low and 23% (31 cases, and 1 with no value). Over amorphous materials of all sorts, they were 1% high and 2% for 50 bond lengths, and 1% high and 13% for 53 coordination numbers. No formation energy or thermal conductivity was compared.", "properties": {"density": {"bar": "met", "least_change_taken_as_resolved": "12%"}, "Young's modulus": {"bar": "missed, with an error in a change of 21% (23% among films), against a bar of 11% and 64% for predicting no change", "least_change_taken_as_resolved": "26%"}, "refractive index": {"bar": "missed, with an error in a change of 4.1% among films, against a bar of 3.5% and 19% for predicting no change", "least_change_taken_as_resolved": "7%"}, "dielectric constant κ": {"bar": "missed, with an error in a change of 37% (45% among films), against a bar of 15% and 90% for predicting no change", "least_change_taken_as_resolved": "57%"}, "Tauc gap": {"bar": "missed, with an error in a change of 23%, against a bar of 9% and 39% for predicting no change", "least_change_taken_as_resolved": "26%"}, "mean bond length": {"bar": "missed, with an error in a change of 2.7% among films, against a bar of 2% and 22% for predicting no change", "least_change_taken_as_resolved": "4%"}, "mean coordination number": {"bar": "missed, with an error in a change of 13% (15% among films), against a bar of 10% and 69% for predicting no change", "least_change_taken_as_resolved": "17%"}}}, "density_g_per_cm3": {"mean": 8.685, "standard_error": 0.099, "cells": 6}, "youngs_modulus_gpa": {"mean": 156.075, "standard_error": 3.756, "cells": 6}, "refractive_index": {"mean": 2.043, "standard_error": 0.009, "cells": 4}, "static_dielectric_constant": {"mean": 17.522, "standard_error": 0.472, "cells": 4}, "tauc_gap_ev": {"mean": 5.502, "standard_error": 0.055, "cells": 4}, "mean_coordination": {"mean": 6.142, "standard_error": 0.035, "cells": 6}, "mean_bond_length_angstrom": {"mean": 2.073, "standard_error": 0.002, "cells": 6}, "formation_energy_ev_per_atom": {"mean": -3.652, "standard_error": 0.005, "cells": 6}, "reuss_lower_bound_on_youngs_modulus_gpa": 135.245, "neighbours": {"Al": {"O": {"number": 4.556, "median_distance_angstrom": 1.811}}, "Hf": {"O": {"number": 6.482, "median_distance_angstrom": 2.112}}, "O": {"Al": {"number": 0.421, "median_distance_angstrom": 1.811}, "Hf": {"number": 2.792, "median_distance_angstrom": 2.112}}}, "spectrum": {"note": "Near and below the gap it includes the defect states that so fast a quench leaves.", "photon_energy_ev": [4.5, 5.0, 5.5, 6.0, 6.5, 7.0, 7.5, 8.0, 8.5], "epsilon_2": [0.0, 0.0, 0.03, 0.298, 1.039, 2.273, 3.704, 4.644, 5.028]}, "notes_on_the_results": {"remarks": ["HSE06's highest filled and lowest empty levels at Γ, which may be a defect's, lie 5.37, 5.06, 5.60, 5.39 eV apart in the cells. It puts the six levels on each side of the gap 1.12 eV further apart, on average, than r²SCAN does.", "Tauc's line is fitted to the cells' mean r²SCAN spectrum of independent electrons, raised by that much, where α is 30,000 to 200,000 cm⁻¹. α first reaches 10,000 cm⁻¹ at 5.75 eV and 100,000 cm⁻¹ at 6.40 eV.", "The cells' own indices are 2.067, 2.039, 2.044, 2.023, and those cells' mean density is 8.707 g/cm³."]}, "run_times": ["melt and quench on the learned potential PET-MAD-S 1.6, 3 runs (99 atoms): 6,828 to 7,754 s each on 4 vCPUs (AMD EPYC).", "r²SCAN+rVV10 relaxation in VASP, 6 runs (99 atoms): 297 to 427 s each on 16 vCPUs (AMD EPYC, Intel Xeon).", "r²SCAN response to a field in VASP, 4 runs (99 atoms): 801 to 1,621 s each on 16 vCPUs (AMD EPYC, Intel Xeon).", "r²SCAN+rVV10 force constants in VASP, 4 runs (99 atoms): 491 to 1,129 s each on 16 vCPUs (AMD EPYC, Intel Xeon).", "r²SCAN+rVV10 elastic constants in VASP, 6 runs (99 atoms): 698 to 1,763 s each on 16 vCPUs (AMD EPYC, Intel Xeon).", "HSE06 levels in VASP, 4 runs (99 atoms): 146 to 291 s each on 16 vCPUs (AMD EPYC, Intel Xeon).", "r²SCAN optical spectrum in VASP, 4 runs (99 atoms): 432 to 995 s each on 16 vCPUs (AMD EPYC, Intel Xeon).", "melt and quench on the learned potential PET-MAD-S 1.6 (with VASP's single points, to correct its pressure), 3 runs (99 atoms): 4,969 to 6,350 s each on 4 vCPUs (AMD EPYC)."]}